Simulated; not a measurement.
{"formula": "NiRh6Pd", "space_group": "C2/m", "property": "Bader charges", "method": {"name": "r²SCAN, with Bader's analysis of the density", "program": "our DFT code", "known_error": "In our tests on over 100 crystals, our DFT code's and VASP's mean charges of an element differed by 0.01 e in the median, and by about 0.3 e at most, in perchlorates, where our DFT code's match a calculation with all the electrons."}, "notes": ["A Bader charge is not an oxidation state: in a salt it's usually smaller, and in an alloy it also counts how the atoms share the space.", "Our own script averages the atoms' charges, and gives any maximum of the density on a bond between two like atoms of a non-metal or metalloid to those atoms.", "Electrons between the atoms, as in an electride, count as an atom's unless the density has a maximum there.", "The remaining notes are on the crystal's structure and ground state.", "r²SCAN can give a metal moments that are too large, or that the real one lacks, and can choose the wrong order."], "values": {"mean_charges_e": {"Ni": 0.27, "Rh": -0.03, "Pd": -0.09}, "mean_basin_volumes_Å3": {"Ni": 10.3, "Rh": 14.0, "Pd": 13.8}}, "structure": {"cell": {"a": 8.472, "b": 3.78, "c": 7.573, "beta": 116.55}, "sites": [["Ni", "2a", 0, 0, 0], ["Rh", "4i", 0.2469, 0, 0.3684], ["Rh", "4i", 0.2519, 0, 0.8799], ["Rh", "4i", 0.4988, 0, 0.7574], ["Pd", "2c", 0, 0, 0.5]], "relaxed_in": "r²SCAN", "starting_structure": "a calculated one from the Alexandria database"}, "ground_state": {"method": "r²SCAN", "program": "our DFT code", "energy_above_hull_meV_per_atom": 54, "magnetic_order": "ferromagnetic"}, "run_times": {"this_property": ["Our DFT code, r²SCAN single point with Bader charges (8 atoms, 960 k-points, spin-polarised): 61 s on 16 vCPUs (AMD EPYC)."]}}